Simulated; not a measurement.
{"formula": "Ga2Te3", "space_group": "Cc", "property": "point defect", "of": {"defect": "Sn on Ga's site", "site": ["Ga", "4a", 0.0283, 0.2497, 0.5032]}, "method": {"name": "r²SCAN+rVV10 supercell at one k-point, searched from several starting structures in PBEsol, corrected for its size, and set against HSE06's band edges", "program": "VASP 6.6.1, with our DFT code for the band edges and the permittivity, and pydefect 0.10.1 for the correction", "known_error": "Twenty donors' levels were 0.15 eV from measured ones on average, but the seven deeper than 0.1 eV were 0.4 off and the worst 1.4; formation energies were 0.5 eV off for Schottky and Frenkel pairs, nearly all in halides, and a like calculation of neutral oxygen vacancies was 0.8 eV off."}, "notes": ["Charges from +1 to −1 were calculated, in a supercell of 50 atoms whose images lie 11.7 Å apart. There, at one mean-value k-point, away from Γ, VASP relaxed twelve defect structures with PBEsol, and then, with r²SCAN+rVV10, the best at each charge that the defect held. A relaxation stops, often at its first step in the second functional, once it is predicted to gain under 4 meV more in the first or 8 meV in the second, and that gain is counted. One that runs out of steps may have up to 50 meV left. The size correction (after Kumagai and Oba) uses a static permittivity of 12.0 to 15.3 by axis. Of two sites it is on the one that is lowest at a charge of +1, by 0.13 eV in PBEsol. Its other charges were started only there, and on another site its levels may differ.", "The remaining notes are on the crystal's structure and ground state.", "Without spin–orbit coupling, a narrow gap in r²SCAN+rVV10 of a compound of Sb, Te, Hg or Tl can be too wide as well as too narrow.", "With spin–orbit coupling a gap in r²SCAN+rVV10 is usually too narrow, so it needn't be nearer the real one than the gap without."], "caution": "Some of these results are doubtful; see the notes after them.", "structure": {"cell": {"a": 7.231, "b": 12.634, "c": 7.21, "beta": 108.83}, "sites": [["Ga", "4a", 0, 0.0866, 0], ["Ga", "4a", 0.0283, 0.2497, 0.5032], ["Te", "4a", 0.1275, 0.4176, 0.3581], ["Te", "4a", 0.1384, 0.2637, 0.8915], ["Te", "4a", 0.1697, 0.0772, 0.3873]], "relaxed_in": "r²SCAN+rVV10", "starting_structure": "a calculated one from the Materials Project"}, "values": {"host_band_gap_eV": 1.35, "stable_charges": [1, 0, -1], "transition_levels": [{"charges": "+1/0", "above_valence_band_eV": 0.76, "below_conduction_band_eV": 0.59}, {"charges": "0/-1", "above_valence_band_eV": 0.82, "below_conduction_band_eV": 0.53}], "formation_energy_with_fermi_level_at_valence_band_top_eV": {"+1": 0.22, "0": 0.98, "-1": 1.8}, "formation_energy_with_fermi_level_in_mid_gap_eV": 0.89, "growth_for_these_energies": {"favours_the_defect": "most", "chemical_potentials_from_elements_at_0_K_eV": {"Sn": -0.61, "Ga": -0.88}, "in_equilibrium_with": ["solid Ga₂Te₅ from the Materials Project", "solid Ga₆SnTe₁₀ from the Materials Project"]}, "unpaired_electrons": {"+1": 0, "0": 1, "-1": 0}, "capture_of_a_carrier": {"charge_before": 0, "captures": "hole", "zero_phonon_line_eV": 0.76, "relaxation_energy_eV": 0.26, "mean_phonon_energy_meV": 14, "huang_rhys_factor": 18.9, "classical_barrier_to_nonradiative_capture_eV": 0.24, "emission_peak_if_radiative_eV": 0.5, "emission_width_at_300_K_eV": 0.28}}, "ground_state": {"method": "r²SCAN+rVV10", "program": "our DFT code", "energy_above_hull_meV_per_atom": 0, "magnetic_order": "none"}, "notes_on_the_results": {"notes": ["Aligned by the mean electrostatic potential, HSE06's valence-band top lies 0.21 eV below r²SCAN+rVV10's, and its conduction-band bottom 0.21 eV above r²SCAN+rVV10's, whose gap is 0.93 eV with the supercell's settings. These values leave out spin–orbit coupling, which narrows the ground state's gap by 0.16 eV. Unless it is said below, a deep level stays put while those edges move, so its depth changes by that edge's shift.", "At a charge of +1, it has 4 Te at 2.74 to 2.84 Å, where Ga had 4 Te at 2.57 to 2.68 Å. At a charge of 0, with one unpaired electron and 79% of the atoms' spin on one Sn and four Te, it has 4 Te at 2.82 to 2.95 Å, where Ga had 4 Te at 2.57 to 2.68 Å. At a charge of −1, it has 4 Te at 2.87 to 3.04 Å, where Ga had 4 Te at 2.57 to 2.68 Å, and lies 0.6 Å off the site.", "At a charge of 0 the defect can capture a hole from the valence-band top, which frees 0.76 eV. The atoms then move, by 4.9 amu^½ Å in mass-weighted distance, and give 0.26 eV to phonons, so the emission peaks at 0.50 eV. Of that relaxation, 0.03 eV is the correction for the cell's size, mostly for the ions' polarisation beyond it. The motion and its forces are only those within the cell. By the forces that set off that motion, the phonons' mean energy is 14 meV, and so the Huang–Rhys factor is 19. That makes the band 0.14 eV wide at half its height in the cold, and 0.28 eV at 300 K. The two states' parabolas cross 0.24 eV up, which is the classical barrier to capture without light. Any error in HSE06's gap passes into these energies. Stiff modes rule the phonons' mean energy, so the Huang–Rhys factor is a lower bound. In our tests in GaN, this method's emission peaks were 0.15 to 0.9 eV too low.", "The charge 0 is stable by only 0.03 eV, which is within this method's error, so it may not be stable at all. Only the nearest neighbours are listed, so longer bonds may be left out."]}, "run_times": {"this_property": ["Our DFT code, r²SCAN single point, 2 runs (10 atoms): 14 s (36 k-points) and 27 s (5×5×5 k-mesh) on 4 vCPUs (AMD EPYC).", "Our DFT code, r²SCAN single point with band energies (10 atoms, 36 k-points, bands at 79 k-points): 18 s on 16 vCPUs (AMD EPYC).", "Our DFT code, r²SCAN single point with band energies, 3 runs (10 atoms): from 18 s (4×4×4 k-mesh, bands at 4 k-points) to 26 s (36 k-points, bands at 46 k-points) on 4 vCPUs (AMD EPYC), summing to 68 s.", "Our DFT code, HSE06 single point with band energies (10 atoms, 60 k-points, bands at 5 k-points): 5.0 min on 16 vCPUs (AMD EPYC).", "Our DFT code, r²SCAN DFPT Γ-point phonons, permittivity and Born charges with their ground state (10 atoms, 80 k-points, 6×6×6 k-mesh for the density and further k-points of its own for the field's response): 3.9 min on 16 vCPUs (AMD EPYC).", "pydefect, finite-size charge corrections, 13 runs: 2 to 3 s each on 4 vCPUs (AMD EPYC), summing to 37 s.", "Its runs, timed or not, include those on the perfect crystal, and any on an element, but not those behind its hull of competing phases."]}}